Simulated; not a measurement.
{"formula": "RbYbS2", "space_group": "R-3m", "property": "surface energy and work function", "of": {"face": "(1 0 -1 1)", "termination": "half a plane of Rb, with S at 0.79 Å beneath it as cut"}, "method": {"name": "r²SCAN+rVV10 on a slab", "program": "dft", "known_error": "In our r²SCAN tests on four faces of Fe and Ni, work functions were 0.25 to 1.0 eV too low, and Fe's mean surface energy matched measurement; other magnets' are untested."}, "notes": ["The slab was started in the crystal's magnetic order, and no other was tried at the face.", "Its f electrons can settle in other orbitals than the crystal's, which isn't checked directly. In our tests that moved a metal's surface energy by about 0.1 J/m², and made an oxide's far too high.", "The surface stress is rough: in our test on one face of a metal, it went from 0.8 to 1.9 N/m with the mesh and the thickness.", "The moments are sizes, for each element's outermost atoms, however deep those lie. Each is within a sphere whose radius is about 0.4 of its atom's shortest bond, so a change in that bond at the face changes the value by that alone.", "The cut leaves half of one plane on each side, and a face that ends in a whole plane can have very different values.", "The cut breaks 9.8 Rb–S (3.29 Å) and 6.5 Yb–S (2.72 Å) bonds per nm², for the two new faces together.", "The slab is bare and stoichiometric. A learned potential (PET-OMat) chose its cut and starting positions, from which r²SCAN+rVV10 relaxed it. A reconstruction may have been missed, and no other thickness was tried.", "The values leave out spin–orbit coupling.", "The remaining notes are on the crystal's structure and ground state.", "r²SCAN binds trivalent Yb too weakly, by about 0.6 eV for each Yb atom beyond its usual error, and divalent YbCl₂ by 0.4, in our tests against measurement. It also puts Yb's filled 4f levels too high, which narrows the gap of a compound of divalent Yb or closes it.", "r²SCAN+rVV10 can give a metal moments that are too large, or that the real one lacks, and can choose the wrong order."], "caution": "The crystal's structure or ground state is in some doubt; see the notes after the results.", "structure": {"cell": {"a": 4.018, "c": 22.567}, "sites": [["Rb", "3a", 0, 0, 0], ["Yb", "3b", 0, 0, 0.5], ["S", "6c", 0, 0, 0.2298]], "relaxed_in": "r²SCAN+rVV10", "starting_structure": "a measured one from the Crystallography Open Database", "slab": {"atoms": 64, "thickness_A": 13.8, "surface_cell": {"a": 8.04, "b": 15.22, "gamma": 90.0}}}, "values": {"surface_energy_J_per_m2": 0.66, "work_function_eV": 4.09, "tensile_surface_stress_averaged_over_directions_N_per_m": 0.5, "outer_atoms_move_out_from_slab_middle_A": {"Rb": 0.23}, "moment_within_spheres_of_topmost_atoms_μB": {"Yb": 0.73}, "their_moment_within_spheres_in_the_crystal_μB": {"Yb": 0.77}}, "ground_state": {"method": "r²SCAN+rVV10", "program": "dft", "energy_above_hull_meV_per_atom": 1, "magnetic_order": "antiferromagnetic"}, "notes_on_the_results": {"notes": ["Another cut of this face gives 0.71 J/m².", "The remaining notes are on the crystal's structure and ground state.", "With an open 4f shell on Yb, the crystal may really have a gap: in our tests r²SCAN left none in NaYbS₂, to which HSE06 gave 2.2 eV."]}, "run_times": {"this_property": ["The learned potential PET-OMat, first guess at the structure, which DFT may not use (16 atoms): 7 s on 4 vCPUs (AMD EPYC).", "The learned potential PET-OMat, screening and relaxations of candidate slabs, 3 runs (at most 96 atoms): from 27 s (1 face) to 3.6 min (13 faces) on 16 vCPUs (Intel Xeon), summing to 4.9 min.", "r²SCAN+rVV10 relaxation in a fixed cell, 4 runs (spin-polarised, cell with vacuum): from 66 s (32 atoms, 25 k-points, 4 steps) to 5.4 min (64 atoms, 15 k-points, 5 steps) on 16 vCPUs (Intel Xeon), summing to 14 min.", "r²SCAN+rVV10 single point, 7 runs (spin-polarised): from 66 s (16 atoms, 539 k-points) to 7.0 min (32 atoms, 56 k-points, cell with vacuum) on 16 vCPUs (Intel Xeon), summing to 26 min.", "Together these used 12 vCPU-hours.", "These runs were for 4 cuts of its faces together."]}}